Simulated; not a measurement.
{"formula": "Ca2HfZrN4", "space_group": "P2/m", "property": "spin–orbit splittings at the band edges", "method": {"name": "r²SCAN with spin–orbit coupling", "program": "dft", "known_error": "In our tests on 11 semiconductors with no atom heavier than tellurium, r²SCAN's split-off energies were typically 5% under the measured ones (in Carrier and Wei, arXiv:cond-mat/0403409), while its gaps are usually too narrow, and its spin splittings have had only one test against measurement (Sakano et al., arXiv:1205.3005)."}, "notes": ["The bands, and so the gap, were made self-consistent with spin–orbit coupling, with no atom moved.", "The crystal has an inversion, which with time reversal keeps every level twofold, so no band's spins are split.", "Coordinates of k are in the reciprocal axes of the conventional cell."], "values": {"r²SCAN_gap_without_the_coupling_eV": 0.83, "r²SCAN_gap_with_the_coupling_eV": 0.8, "valence_top_at": "Γ", "conduction_bottom_at": "zone-boundary point k = (0.5, 0.5, −0.5)", "valence_spin_splitting_meV": 0, "valence_spin_splitting_coefficient_α_eV_Å": 0, "conduction_spin_splitting_meV": 0, "conduction_spin_splitting_coefficient_α_eV_Å": 0}, "structure": {"cell": {"a": 5.706, "b": 3.294, "c": 5.904, "beta": 108.8}, "sites": [["Ca", "1a", 0, 0, 0], ["Ca", "1e", 0.5, 0.5, 0], ["Hf", "1f", 0, 0.5, 0.5], ["Zr", "1g", 0.5, 0, 0.5], ["N", "2m", 0.236, 0, 0.7137], ["N", "2n", 0.26, 0.5, 0.2859]], "relaxed_in": "r²SCAN", "starting_structure": "a calculated one from the Alexandria database"}, "ground_state": {"method": "r²SCAN", "program": "dft", "energy_above_hull_meV_per_atom": 1, "magnetic_order": "none"}, "notes_on_the_results": {"notes": ["Without the coupling, the valence edge at Γ has three levels within 257 meV. With it, the second pair of levels there lies 56 meV lower than the first, and the third 286 meV lower. The closest fit to one threefold level has a split-off energy of 86 meV. That doesn't count as a value, since unrelated levels can fit an energy so far under their spread by chance.", "Without the coupling, the conduction edge isn't a threefold level that lies clear of the other bands, so it gets no split-off energy.", "The remaining notes are on the crystal's structure and ground state.", "At its size, the gap in r²SCAN is typically 20 to 40% too narrow, by our tests, and can be under half the real one."]}, "run_times": {"this_property": ["r²SCAN+SOC single point with band energies (8 atoms, 140 k-points, with a search for the band edges over many further k-points): 13 s on 16 vCPUs (AMD EPYC)."]}}